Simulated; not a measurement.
{"material": "amorphous Hf₆₂Nb₃₈ oxide", "nominal_atomic_percent": {"Hf": 19.44, "Nb": 11.91, "O": 68.65}, "how_its_cells_were_made": "The learned potential PET-MAD-S 1.6 cooled 6 melts of about 100 atoms (starting temperature 3900 to 4400 K) at 85 to 96 K/ps, with its pressure corrected to DFT's, to 45% of their starting temperature, and then to 300 K in a few ps. VASP, in r²SCAN+rVV10 without spin, then relaxed each glass's atoms and volume at 0 K. Springs kept the hot anions from pairing. So fast a quench leaves more disorder than a real glass has, and the composition may really crystallise or unmix.", "cell": "Number 4 of 6. One cell's values scatter about the glass's.", "atoms_in_the_cell": {"Hf": 19, "Nb": 12, "O": 68}, "structure": {"method": "A learned potential's quench, last relaxed in r²SCAN+rVV10 by our DFT code.", "cubic_cell_side_angstrom": 10.772, "positions_angstrom": {"Hf": [[2.8, 8.25, 2.49], [8.67, 4.51, 0.58], [10.52, 6.54, 2.51], [7.21, 7.15, 2.39], [5.08, 4.0, 3.95], [8.86, 4.68, 5.25], [2.69, 3.2, 1.61], [0.93, 2.47, 9.73], [5.67, 7.1, 5.14], [5.75, 0.24, 5.49], [5.79, 9.83, 0.59], [8.63, 1.08, 10.7], [8.46, 9.82, 3.21], [0.93, 0.19, 1.32], [3.19, 8.56, 6.13], [7.92, 2.27, 3.32], [0.7, 5.85, 7.36], [1.61, 6.13, 0.02], [3.19, 10.77, 9.63]], "Nb": [[6.45, 9.55, 8.24], [4.81, 5.52, 0.45], [7.6, 6.11, 7.98], [6.36, 2.3, 7.96], [8.92, 0.86, 6.29], [10.74, 8.02, 5.32], [3.1, 1.14, 3.81], [9.22, 3.51, 8.21], [5.72, 2.39, 0.71], [4.24, 5.23, 7.61], [1.63, 0.39, 6.71], [0.87, 3.48, 4.11]], "O": [[2.84, 9.9, 7.73], [9.15, 1.0, 4.43], [7.69, 10.25, 6.75], [6.04, 6.91, 0.69], [3.94, 1.57, 2.2], [4.17, 4.59, 2.15], [3.65, 10.57, 5.19], [6.97, 8.25, 4.09], [5.46, 0.57, 7.7], [4.21, 3.32, 0.09], [7.4, 3.92, 7.51], [8.57, 5.17, 9.41], [9.64, 2.99, 10.1], [5.9, 5.96, 3.49], [9.81, 6.34, 4.55], [2.14, 10.25, 2.88], [1.62, 4.03, 0.07], [2.52, 4.85, 7.45], [1.65, 1.67, 5.27], [4.78, 0.77, 10.61], [9.61, 0.04, 1.77], [5.45, 9.08, 6.33], [4.84, 3.3, 7.9], [4.74, 1.92, 4.74], [7.33, 6.17, 6.08], [3.68, 5.63, 9.69], [5.97, 5.71, 8.67], [2.19, 1.54, 0.27], [6.9, 0.76, 1.16], [3.86, 7.87, 4.3], [3.36, 6.7, 1.17], [4.32, 7.03, 6.96], [1.28, 1.89, 2.62], [1.32, 9.59, 5.7], [0.35, 3.76, 8.22], [7.29, 9.07, 1.63], [7.22, 3.78, 4.46], [7.03, 1.77, 6.15], [6.89, 2.3, 9.86], [2.93, 3.26, 3.83], [10.19, 7.54, 6.98], [9.71, 3.44, 3.76], [10.64, 0.79, 10.34], [4.96, 9.28, 9.44], [0.65, 4.53, 5.55], [8.56, 2.65, 1.43], [6.88, 0.31, 3.83], [10.62, 0.44, 7.16], [1.74, 7.16, 6.22], [6.09, 2.81, 2.54], [9.42, 5.25, 7.15], [9.54, 9.39, 4.91], [2.08, 9.79, 0.09], [9.21, 8.01, 2.56], [4.84, 4.98, 5.7], [9.44, 2.84, 6.3], [7.44, 7.94, 8.35], [1.08, 7.61, 1.32], [1.05, 6.69, 9.07], [7.45, 10.33, 9.64], [2.1, 1.38, 8.42], [8.47, 5.56, 2.27], [10.43, 5.57, 0.66], [1.11, 7.63, 3.73], [6.5, 4.35, 0.52], [4.43, 9.22, 1.79], [1.17, 4.72, 2.74], [8.56, 1.63, 8.27]]}}, "density": {"method": "The volume that VASP's r²SCAN+rVV10 gave after the learned potential's quench.", "known_error": "It was 4% from the measured density (root mean square) in 45 oxide glasses and dense films.", "g_per_cm3": 7.43}, "thermal_conductivity": {"method": "Calculated by the harmonic theory of Allen and Feldman, in r²SCAN+rVV10 without spin, by our plane-wave PAW DFT code. That relaxed the cell's atoms again at its volume, to 0.003 eV/Å, and found its force constants by perturbation theory, at 500 eV and Γ. They were interpolated to 4×4×4 wavevectors, with the long-ranged forces of the Born charges. A mode's diffusivity sums its couplings to the others by the heat flux, and we gave that sum's delta function a Gaussian's standard deviation of 1.2 meV, which is four spacings of the lower half of the modes. The modes have Bose–Einstein statistics, and the structure is frozen at every temperature. Anharmonicity, the long free paths of sound waves, any electrons' heat and a film's interfaces are left out.", "known_error": "It usually reads low, and it failed its check on films. For about 55 bulk oxide glasses at room temperature, it gave a median 0.8 of the measured value, and 0.65 to 1.1 for eight in ten. About a quarter of those were measured as diffusivities, which we multiplied by our own heat capacities. For 19 oxide and nitride films the median was 0.8 too, but that range was 0.5 to 1.6, and it predicted the changes between one laboratory's films no better than assuming none. In–Zn and In–Ga–Zn oxides read 0.45 to 0.75, and no oxide of Hf or Zr could be checked. Other temperatures are nearly unchecked, and the cold values can be much lower still, as Si₃N₄'s was at 100 K.", "at_300_k_w_per_m_k": 0.808, "along_x_y_and_z_at_300_k_w_per_m_k": [0.809, 0.787, 0.826], "by_temperature_w_per_m_k": {"100 K": 0.377, "150 K": 0.533, "200 K": 0.653, "250 K": 0.742, "300 K": 0.808, "400 K": 0.89, "500 K": 0.937, "600 K": 0.965}}, "dielectric_response": {"method": "Perturbation theory in r²SCAN+rVV10 by our DFT code, on a shifted 2×2×2 mesh, with the ions' part from the harmonic modes at Γ. One soft mode can dominate that part in a cell.", "known_error": "These weren't themselves checked against measurements. In 356 oxide cells both constants were a median 2% above those of a method in VASP, whose static constant erred by about 25% against measured oxides. That one was 1.6 to 1.8 times too high for five of nine films with much La or Zr, and only 0.4 to 0.6 of the four highest measured constants, those of Nb₂O₅, SrTa₂O₆, LaLuO₃ and a bismuth borate.", "electronic_dielectric_constant": 4.68, "static_dielectric_constant": 22.9, "mean_born_charges_e": {"Hf": 5.14, "Nb": 6.02, "O": -2.5}}, "run_times": ["r²SCAN+rVV10 relaxation, perturbation theory with a field and Allen–Feldman sums in our DFT code (99 atoms): 656 s on 16 vCPUs (AMD EPYC)."]}